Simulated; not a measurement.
{"formula": "CsSrMnCl6", "space_group": "C2", "property": "effective masses", "method": {"name": "r²SCAN+U+rVV10 without spin–orbit coupling or phonons, as the bare bands' conductivity masses, averaged over each edge's carriers at 300 K", "program": "The DFT code and BoltzTraP2 26.3.1"}, "notes": ["A carrier's mass is the harmonic mean over directions.", "The distance to the next band is the least at one k-point, among the states within 0.1 eV of the edge.", "A density-of-states mass is that of one band with both spins which would hold as many carriers.", "The moments are held in their order, which a real crystal may have lost at 300 K. Another order, even of nearly the same energy, can halve or double a heavy mass.", "Values are capped at 50 mₑ. A heavier mass is only rough, and the interpolation's noise can make it far too light.", "These masses can depend strongly on the U, and with the same U two codes differed by a quarter in one of our tests. Real carriers in such a crystal may hop as small polarons, which are left out.", "Coordinates of k are in the reciprocal axes of the conventional cell.", "The remaining notes are on the crystal's structure and ground state.", "In our tests on five chlorides and bromides, the gap in r²SCAN with a U was up to 1.5 eV too narrow.", "r²SCAN+U+rVV10 can choose the wrong magnetic order, or give one to a crystal that really has none."], "caution": "Some of these results are doubtful; see the notes after them.", "values": {"electron_mass_mₑ": 11, "electron_masses_by_direction_mₑ": {"at 2° from [101]": 5.6, "along b": 10, "at 3° from [10−1]": "over 50"}, "electron_density_of_states_mass_mₑ": 8.2, "effective_density_of_conduction_states_at_300_K_per_cm3": 5.9e+20, "conduction_bottom_at": "near k = (0.01, 0.59, 0.5)", "distance_to_the_next_conduction_band_of_its_spin_eV": 4.32, "distance_to_the_conduction_bottom_of_the_other_spin_eV": 2.55, "hole_mass_mₑ": 23, "hole_masses_by_direction_mₑ": {"at 20° from [10−1]": 12, "along b": 27, "at 22° from [101]": "over 50"}, "hole_density_of_states_mass_mₑ": 12, "effective_density_of_valence_states_at_300_K_per_cm3": 1e+21, "valence_top_at": "near k = (0.21, 0, 0.1)", "distance_to_the_next_valence_band_of_its_spin_eV": 0.5, "distance_to_the_valence_top_of_the_other_spin_eV": 0.54}, "structure": {"cell": {"a": 7.315, "b": 11.084, "c": 7.533, "beta": 94.32}, "sites": [["Cs", "2a", 0, 0, 0], ["Sr", "2b", 0, 0.6809, 0.5], ["Mn", "2b", 0, 0.3162, 0.5], ["Cl", "4c", 0.1537, 0.4627, 0.6702], ["Cl", "4c", 0.1592, 0.1707, 0.6699], ["Cl", "4c", 0.2457, 0.8105, 0.7326]], "relaxed_in": "r²SCAN+U+rVV10 (U = 1.7 eV on Mn)", "starting_structure": "a calculated one from the Alexandria database"}, "ground_state": {"method": "r²SCAN+U+rVV10", "program": "dft", "energy_above_hull_meV_per_atom": 105, "magnetic_order": "ferromagnetic", "kind_of_order_is_decided_in_this_method": false}, "notes_on_the_results": {"notes": ["Electrons, whose edge lies at a point near k = (0.01, 0.59, 0.5): 5.56 mₑ at 2° from [101], 10.2 along b and 150 at 3° from [10−1], with a harmonic mean of 10.5. Their density-of-states mass, that of one band with both spins which would hold as many carriers as all their valleys do, is 8.21 mₑ. At the edge's own wavevector, the next band of its spin lies 5.56 eV higher. Among the states within 0.1 eV of the edge, that vertical distance falls to about 4.32 eV. The other spin's edge lies about 2.55 eV higher.", "Holes, whose edge lies at a point near k = (0.21, 0, 0.1): 12.2 mₑ at 20° from [10−1], 26.8 along b and 92 at 22° from [101], with a harmonic mean of 23.1. Their density-of-states mass, that of one band with both spins which would hold as many carriers as all their valleys do, is 11.8 mₑ. At the edge's own wavevector, the next band of its spin lies 0.61 eV lower. Among the states within 0.1 eV of the edge, that vertical distance falls to about 0.50 eV. The other spin's edge lies about 0.54 eV lower.", "The gap of these bands, 0.93 eV, is well under HSE06's, 2.04, but HSE06 can overstate the gaps of such compounds, so either may be the nearer.", "The remaining notes are on the crystal's structure and ground state.", "The magnetic order is undecided, since the lowest states are too close to rank with confidence."], "on_the_method": {"known_error": "We have no test on magnets or on bands as narrow as its electrons' and holes', whose masses depend strongly on the functional and the U, and whose real carriers often hop as small polarons."}}, "run_times": {"this_property": ["r²SCAN+U+rVV10 single point with band energies, 5 runs (9 atoms, 128 k-points, spin-polarised): from 22 s (bands at 2 k-points) to 70 s (bands at 320 k-points) on 16 vCPUs (Intel Xeon), summing to 3.8 min.", "BoltzTraP2, band interpolation and Boltzmann transport (9 atoms, 2 bands, 304 irreducible k-points): 2 s on 4 vCPUs (AMD EPYC).", "Together these used 60 vCPU-minutes."]}}